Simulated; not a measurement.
{"material": "amorphous SiO₂/largely crystalline HfO₂ with an oxide layer of 50% Ga and 50% Y", "family": "dipole layers between amorphous silica and largely crystalline hafnia", "design": {"dopant": "Ga", "codopant": "Y", "share": 50}, "added_cations_1e14_per_cm2": {"Ga": 3.63, "Y": 3.63}, "method": "Learned potentials made this structure. NEP89 quenched the two films, and PET-MAD relaxed them, and then, with every mass set to 25 u, melted the middle of the stack at 5000 K, held it at 3200 K for 4.5 ps, cooled it to 1400 K in 9 ps and then to 100 K, and relaxed it. r²SCAN at 500 eV (PAW, Γ point, dipole correction) then relaxed it for up to 12 steps, towards 0.12 eV/Å. Atoms tagged 0 stayed where the potentials put them, and those tagged 2 moved as one body. The undoped stacks' and crystalline oxides' values were calculated beforehand in the DFT code, with the same PAW files. A threshold shift is the vacuum step of a blank, which is the same stack with a layer of HfO₂, less this stack's.", "check_against_measurements": "This method missed its check: for six elements, differences between mean shifts were 0.32 V off, where 0.25 was allowed and predicting no change gives 0.44. That supports a large change's direction, and not its size. The other quantities are unchecked. No measured shift was compared for Ga. Measured with Y alone, in other stacks: −0.14 V for 0.1 nm of its oxide, and −0.22 V for 0.7 nm (Zheng et al., IEEE Transactions on Electron Devices, 2022).", "limits": "There is no silicon channel, gate metal or fixed charge, and the layer was put at the interface by hand. The potentials have no explicit long-range electrostatics. PET-MAD's energies favour large dipoles more than r²SCAN's do, so it probably exaggerates differences between layers. The slab's free faces can set its gap. The melt's height is fixed by an assumed volume for each oxide, which the added thickness mostly repeats.", "note": "This is one small glass. Its step scatters from glass to glass by 0.6 to 1.2 V, depending on the layer, so only the mean of many is a prediction. A state's shares are as the DFT code divides it among the atoms, and another division would give other shares.", "zero_of_the_shifts": "The blank only adds HfO₂ to HfO₂, which should shift nothing, yet its vacuum step lies 0.26 ± 0.05 V from that of the stack with no layer, for an unknown cause. So the zero of these shifts is unsure by about that much, and those from the blank were mostly more negative than the measured ones. This layer's mean shift is negative from the blank and positive from the stack with no layer, so the calculation doesn't show which way it moves a threshold.", "threshold_shift_of_all_cells_V": {"mean": -0.249, "standard_error": 0.071, "cells": 126, "mean_from_the_stack_with_no_layer": 0.009}, "r2SCAN": {"vacuum_step_hafnia_less_silica_eV": -0.722, "slab_gap_eV": 3.442, "highest_filled_state_shares": {"O": 0.93, "Si": 0.0, "Hf": 0.01, "Ga": 0.0, "Y": 0.05}, "lowest_empty_state_shares": {"O": 0.57, "Si": 0.19, "Hf": 0.02, "Ga": 0.19, "Y": 0.02}, "threshold_shift_V": -0.162, "largest_force_left_eV_per_angstrom": 0.355, "dopants": {"Ga": {"effective_coordination_number": 4.01, "oxygen_bond_angstrom": 1.863, "share_of_its_oxygens_on_Si": 0.57, "share_of_its_oxygens_on_Hf": 0.29}, "Y": {"effective_coordination_number": 4.7, "oxygen_bond_angstrom": 2.244, "share_of_its_oxygens_on_Si": 0.11, "share_of_its_oxygens_on_Hf": 0.78}}, "Si_O_Si_bridges": 44, "oxygens_on_one_Si": 8, "O_O_bonds": 0}, "structure_from_the_learned_potentials": {"cell_angstrom": [10.5, 10.5, 29.0], "elements": "O Si O O O O Si O O O Si O O Si O O Si Si Si O O Si O O O Si Si O Si O O O Si O O Si Si O O Si O Si O Si O O O O Si Si O O Si O O Si O O Si O O O O O O O Si O O O Si O O O Hf O O O O O Hf O O Hf O O Hf O O O Hf O O O Hf O O O Hf O Hf O O O O O O O O O O O Hf O O Hf Hf Hf O O Hf O O Hf Hf Hf Hf Hf Hf Hf O O O Hf Hf Hf O O O O O O Hf O O Ga O Y Y Y Ga Y O O Ga O O Ga O O O O O O", "tags": "01001000101100110111010010110011010010011000100000010010000101110110111111221222111211221221211221211122211212222211212222212122211111112111121211111111111111111111", "positions_angstrom": [[7.891, 5.193, 6.543], [9.339, 1.988, 10.646], [6.822, 0.282, 8.273], [1.609, 0.13, 8.223], [1.768, 1.666, 10.523], [0.536, 1.276, 6.102], [8.693, 3.921, 7.207], [8.406, 7.182, 8.244], [4.996, 9.136, 12.24], [0.491, 7.145, 8.136], [9.01, 4.717, 10.293], [7.848, 1.89, 10.054], [2.058, 3.404, 5.593], [9.74, 7.282, 9.183], [9.86, 6.068, 10.247], [6.763, 8.718, 10.311], [4.563, 2.6, 8.481], [0.205, 8.509, 11.603], [3.424, 5.073, 11.593], [7.577, 4.921, 10.951], [5.439, 8.671, 7.976], [10.397, 0.623, 13.061], [3.94, 5.146, 5.454], [1.858, 6.798, 5.863], [1.621, 7.89, 11.156], [4.308, 0.776, 6.153], [6.302, 5.13, 11.908], [0.591, 10.034, 12.072], [6.03, 9.64, 9.126], [7.02, 7.79, 6.07], [6.189, 1.117, 12.43], [3.618, 0.957, 12.157], [7.302, 1.797, 8.539], [9.833, 8.564, 10.172], [4.41, 7.724, 5.708], [0.564, 7.515, 6.54], [6.474, 8.303, 11.892], [9.622, 7.086, 5.912], [4.414, 2.258, 5.404], [3.068, 2.252, 11.224], [9.32, 1.293, 12.079], [1.221, 1.483, 9.026], [6.127, 2.892, 8.579], [3.434, 6.524, 6.19], [4.943, 4.937, 11.028], [3.928, 3.719, 7.527], [5.436, 10.142, 5.796], [4.317, 1.161, 7.744], [8.194, 6.815, 6.664], [3.628, 3.622, 5.938], [8.135, 2.38, 7.255], [9.976, 7.846, 12.874], [0.884, 2.815, 6.522], [3.536, 6.479, 7.8], [10.148, 1.363, 9.382], [1.424, 10.497, 6.601], [8.848, 4.271, 8.768], [2.868, 0.084, 5.865], [5.616, 8.594, 6.359], [9.82, 3.509, 10.982], [0.703, 9.109, 6.283], [6.299, 6.739, 12.243], [2.652, 5.4, 10.133], [5.081, 0.078, 10.115], [10.112, 3.799, 6.434], [4.027, 2.588, 9.99], [3.309, 6.637, 9.37], [1.507, 2.741, 8.038], [4.005, 7.724, 10.236], [4.645, 1.03, 17.742], [5.092, 0.233, 11.735], [3.295, 6.228, 12.691], [5.245, 3.743, 18.652], [10.154, 3.281, 19.634], [10.12, 0.581, 22.066], [8.372, 9.965, 21.78], [10.132, 0.779, 19.941], [6.62, 9.643, 23.591], [8.371, 7.242, 21.587], [8.368, 1.992, 21.58], [3.215, 4.651, 18.273], [3.579, 3.599, 16.504], [7.982, 3.596, 18.448], [4.869, 8.496, 23.169], [10.178, 6.076, 19.952], [8.004, 9.158, 16.232], [1.369, 8.497, 23.172], [1.369, 4.719, 21.782], [6.83, 8.586, 19.198], [4.869, 9.966, 21.777], [8.369, 3.243, 23.166], [6.618, 1.076, 19.826], [8.37, 4.717, 21.78], [6.886, 4.397, 16.161], [8.408, 7.363, 19.492], [3.121, 1.95, 23.536], [3.124, 7.202, 23.544], [10.341, 8.077, 15.668], [6.62, 5.83, 22.071], [3.11, 0.739, 19.901], [8.526, 1.941, 19.463], [6.595, 6.119, 19.912], [4.867, 4.718, 21.781], [6.616, 7.202, 23.539], [6.619, 1.951, 23.534], [3.138, 6.072, 19.893], [6.251, 4.079, 13.103], [4.866, 7.243, 21.584], [2.693, 8.912, 13.772], [4.867, 1.992, 21.58], [10.116, 1.949, 23.539], [1.369, 9.967, 21.779], [3.119, 0.581, 22.065], [1.366, 7.245, 21.59], [6.145, 1.826, 15.418], [10.137, 4.706, 18.206], [8.371, 8.495, 23.17], [6.614, 5.082, 17.947], [3.118, 9.643, 23.592], [1.366, 1.994, 21.582], [4.868, 3.243, 23.166], [10.121, 9.642, 23.595], [10.117, 7.2, 23.548], [1.369, 7.41, 19.344], [10.119, 5.833, 22.074], [1.319, 2.067, 19.391], [1.368, 3.245, 23.168], [6.621, 0.58, 22.064], [3.118, 5.833, 22.073], [4.762, 2.065, 19.523], [4.713, 8.896, 17.762], [1.387, 0.739, 17.829], [3.146, 1.101, 15.339], [8.859, 8.686, 14.413], [4.878, 7.514, 19.35], [8.061, 2.814, 16.206], [6.619, 4.391, 23.594], [8.425, 1.08, 17.576], [1.168, 1.476, 13.638], [1.391, 6.005, 17.907], [1.763, 8.615, 17.459], [10.119, 4.39, 23.596], [3.066, 9.99, 18.196], [3.117, 4.391, 23.596], [2.891, 3.598, 12.095], [2.602, 0.242, 13.863], [4.786, 6.156, 17.852], [10.198, 9.724, 17.204], [6.593, 10.069, 17.572], [1.75, 7.232, 15.482], [6.757, 2.388, 13.629], [1.478, 3.248, 15.594], [8.42, 2.485, 14.333], [8.474, 6.12, 17.931], [3.169, 7.996, 12.131], [3.061, 8.597, 19.687], [3.049, 3.24, 19.719], [4.492, 2.072, 16.124], [9.852, 3.693, 16.454], [9.708, 10.451, 14.36], [7.455, 8.905, 12.982], [1.42, 3.536, 17.895], [1.591, 5.23, 15.135], [10.038, 8.495, 19.009]]}, "structure_after_r2SCAN": {"cell_angstrom": [10.5, 10.5, 29.0], "elements": "O Si O O O O Si O O O Si O O Si O O Si Si Si O O Si O O O Si Si O Si O O O Si O O Si Si O O Si O Si O Si O O O O Si Si O O Si O O Si O O Si O O O O O O O Si O O O Si O O O Hf O O O O O Hf O O Hf O O Hf O O O Hf O O O Hf O O O Hf O Hf O O O O O O O O O O O Hf O O Hf Hf Hf O O Hf O O Hf Hf Hf Hf Hf Hf Hf O O O Hf Hf Hf O O O O O O Hf O O Ga O Y Y Y Ga Y O O Ga O O Ga O O O O O O", "tags": "01001000101100110111010010110011010010011000100000010010000101110110111111221222111211221221211221211122211212222211212222212122211111112111121211111111111111111111", "positions_angstrom": [[7.891, 5.193, 6.543], [9.364, 1.938, 10.587], [6.822, 0.282, 8.273], [1.609, 0.13, 8.223], [1.762, 1.674, 10.522], [0.536, 1.276, 6.102], [8.693, 3.921, 7.207], [8.406, 7.182, 8.244], [5.264, 9.186, 12.229], [0.491, 7.145, 8.136], [9.029, 4.702, 10.29], [7.856, 1.886, 10.05], [2.058, 3.404, 5.593], [9.74, 7.282, 9.183], [9.883, 6.064, 10.239], [6.88, 8.758, 10.24], [4.563, 2.6, 8.481], [0.566, 8.42, 11.295], [3.429, 5.034, 11.542], [7.591, 4.978, 10.893], [5.439, 8.671, 7.976], [10.68, 0.431, 12.808], [3.94, 5.146, 5.454], [1.858, 6.798, 5.863], [1.961, 7.848, 10.559], [4.308, 0.776, 6.153], [6.331, 5.14, 11.876], [0.992, 9.912, 11.797], [6.03, 9.64, 9.126], [7.02, 7.79, 6.07], [6.359, 1.168, 12.224], [3.749, 0.936, 12.057], [7.302, 1.797, 8.539], [9.958, 8.594, 10.081], [4.41, 7.724, 5.708], [0.564, 7.515, 6.54], [6.662, 8.284, 11.809], [9.622, 7.086, 5.912], [4.414, 2.258, 5.404], [3.088, 2.227, 11.207], [9.534, 0.987, 11.845], [1.221, 1.483, 9.026], [6.127, 2.892, 8.579], [3.434, 6.524, 6.19], [4.961, 4.859, 11.07], [3.928, 3.719, 7.527], [5.436, 10.142, 5.796], [4.317, 1.161, 7.744], [8.194, 6.815, 6.664], [3.628, 3.622, 5.938], [8.135, 2.38, 7.255], [10.538, 7.651, 12.591], [0.884, 2.815, 6.522], [3.536, 6.479, 7.8], [10.138, 1.406, 9.271], [1.424, 10.497, 6.601], [8.848, 4.271, 8.768], [2.868, 0.084, 5.865], [5.616, 8.594, 6.359], [9.778, 3.46, 11.007], [0.703, 9.109, 6.283], [6.284, 6.756, 12.185], [2.686, 5.382, 10.099], [5.039, 0.027, 10.066], [10.112, 3.799, 6.434], [4.028, 2.579, 9.978], [3.146, 6.776, 9.397], [1.507, 2.741, 8.038], [4.302, 7.569, 10.185], [5.105, 0.862, 17.248], [5.238, 0.252, 11.654], [3.27, 6.239, 12.608], [5.739, 3.549, 18.055], [10.67, 3.098, 19.071], [10.665, 0.379, 21.514], [8.917, 9.763, 21.227], [10.678, 0.588, 19.388], [7.165, 9.441, 23.039], [8.916, 7.04, 21.035], [8.913, 1.79, 21.028], [3.764, 4.485, 17.747], [4.073, 3.526, 15.91], [8.42, 3.369, 17.944], [5.414, 8.294, 22.616], [10.73, 5.872, 19.397], [8.46, 8.885, 15.903], [1.914, 8.296, 22.62], [1.914, 4.517, 21.23], [7.34, 8.39, 18.72], [5.414, 9.764, 21.224], [8.914, 3.041, 22.614], [7.142, 0.87, 19.258], [8.915, 4.515, 21.227], [7.473, 4.244, 15.642], [8.939, 7.171, 18.95], [3.666, 1.748, 22.983], [3.669, 7.0, 22.992], [10.779, 7.806, 15.362], [7.164, 5.628, 21.518], [3.641, 0.562, 19.373], [9.06, 1.753, 18.93], [7.146, 5.911, 19.366], [5.412, 4.516, 21.228], [7.161, 7.0, 22.987], [7.164, 1.749, 22.981], [3.671, 5.888, 19.346], [6.382, 4.079, 13.061], [5.411, 7.041, 21.032], [2.902, 8.796, 13.437], [5.412, 1.79, 21.027], [10.661, 1.747, 22.986], [1.914, 9.765, 21.227], [3.664, 0.379, 21.512], [1.911, 7.043, 21.037], [6.621, 1.646, 15.102], [10.711, 4.556, 17.665], [8.916, 8.293, 22.618], [7.142, 4.905, 17.418], [3.663, 9.442, 23.04], [1.911, 1.792, 21.03], [5.413, 3.041, 22.613], [10.666, 9.44, 23.043], [10.662, 6.998, 22.996], [1.911, 7.238, 18.806], [10.664, 5.631, 21.521], [1.848, 1.9, 18.862], [1.913, 3.043, 22.616], [7.166, 0.378, 21.512], [3.663, 5.631, 21.52], [5.281, 1.898, 18.999], [5.236, 8.736, 17.256], [1.908, 0.582, 17.308], [3.559, 0.965, 14.974], [9.297, 8.372, 14.153], [5.414, 7.341, 18.821], [8.582, 2.62, 15.755], [7.164, 4.189, 23.041], [8.989, 0.864, 17.064], [1.411, 1.338, 13.388], [1.947, 5.852, 17.336], [2.273, 8.456, 16.971], [10.664, 4.188, 23.043], [3.577, 9.807, 17.682], [3.662, 4.189, 23.043], [2.904, 3.562, 12.095], [2.844, 0.099, 13.608], [5.332, 5.994, 17.321], [10.705, 9.589, 16.778], [7.088, 9.936, 17.147], [2.151, 6.937, 14.985], [7.056, 2.413, 13.377], [1.938, 3.044, 15.11], [8.808, 2.425, 13.834], [9.024, 5.915, 17.397], [3.471, 7.947, 11.866], [3.596, 8.418, 19.179], [3.589, 3.063, 19.196], [4.94, 1.95, 15.695], [10.374, 3.413, 16.01], [10.11, 10.18, 14.116], [7.845, 8.716, 12.766], [1.976, 3.383, 17.393], [1.792, 4.987, 14.619], [10.571, 8.304, 18.537]]}, "run_times": ["melt and quench of 2 cells with the learned potential PET-MAD, 64 runs (164 atoms): 1,965 to 5,488 s each on 4 vCPUs (AMD EPYC, Intel Xeon).", "r²SCAN relaxation, 127 runs (164 atoms): 103 to 983 s each on 16 vCPUs (AMD EPYC, Intel Xeon).", "HSE06 single point, 4 runs (164 atoms): 441 to 606 s each on 16 vCPUs (AMD EPYC)."]}